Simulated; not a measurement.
{"formula": "AgRhO2", "space_group": "P6_3/mmc", "property": "electric field gradients and quadrupole couplings", "method": {"name": "r²SCAN", "program": "dft", "known_error": "In our tests on 74 crystals, 83 quadrupole couplings of various elements lay typically 10% from the measured ones, and within 25% four times in five, though small ones can be far off."}, "notes": ["The gradients are for atoms at rest. Vzz is the tensor's principal value of largest size. A coupling is the size of eQVzz/h, for the isotope's tabulated quadrupole moment Q (Stone, IAEA, INDC(NDS)-0833, 2021).", "The remaining notes are on the crystal's structure and ground state.", "r²SCAN puts Cu's and Ag's filled d levels too high, so such a compound's gap is typically 0.8 to 1.5 eV too narrow, and can close."], "values": {"sites": {"Ag": {"Vzz_1e21_V_per_m2": -16.4, "asymmetry": 0.0}, "Rh": {"Vzz_1e21_V_per_m2": 1.04, "asymmetry": 0.0}, "O": {"Vzz_1e21_V_per_m2": 1.25, "asymmetry": 0.0, "Vzz_axis": "along c (towards a neighbouring Ag)", "isotope": "17O", "quadrupole_coupling_size_MHz": 0.772, "highest_NQR_line_MHz": 0.232}}}, "structure": {"cell": {"a": 3.075, "c": 12.457}, "sites": [["Ag", "2c", "1/3", "2/3", 0.25], ["Rh", "2a", 0, 0, 0], ["O", "4f", "1/3", "2/3", 0.0811]], "relaxed_in": "r²SCAN", "starting_structure": "a calculated one from the Alexandria database"}, "ground_state": {"method": "r²SCAN", "program": "dft", "energy_above_hull_meV_per_atom": 0, "magnetic_order": "none"}, "notes_on_the_results": {"notes": ["By Löwdin's projections, O's p orbital along the axis of Vzz holds 1.65 electrons, and the two across it 1.65 each on average. These counts move charge from anions to cations, so they compare only between sites with like neighbours, and to about 0.03 electron. In our tests an imbalance of under 0.2 electron followed the gradient poorly."]}, "run_times": {"this_property": ["r²SCAN single point with electric field gradients (8 atoms, 432 k-points): 5 s on 4 vCPUs (AMD EPYC).", "r²SCAN single point (8 atoms, 432 k-points): 6 s on 4 vCPUs (AMD EPYC).", "Together these used 44 vCPU-seconds."]}}